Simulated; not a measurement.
{"material": "amorphous SiO₂/largely crystalline HfO₂ with an oxide layer of 75% V and 25% Nb", "family": "dipole layers between amorphous silica and largely crystalline hafnia", "design": {"dopant": "V", "codopant": "Nb", "share": 25}, "added_cations_1e14_per_cm2": {"Nb": 1.81, "V": 5.44}, "method": "Learned potentials made this structure. NEP89 quenched the two films, and PET-MAD relaxed them, and then, with every mass set to 25 u, melted the middle of the stack at 5000 K, held it at 3200 K for 4.5 ps, cooled it to 1400 K in 9 ps and then to 100 K, and relaxed it. r²SCAN at 500 eV (PAW, Γ point, dipole correction) then relaxed it for up to 12 steps, towards 0.12 eV/Å. Atoms tagged 0 stayed where the potentials put them, and those tagged 2 moved as one body. The undoped stacks' and crystalline oxides' values were calculated beforehand in the DFT code, with the same PAW files. A threshold shift is the vacuum step of a blank, which is the same stack with a layer of HfO₂, less this stack's.", "check_against_measurements": "This method missed its check: for six elements, differences between mean shifts were 0.32 V off, where 0.25 was allowed and predicting no change gives 0.44. That supports a large change's direction, and not its size. The other quantities are unchecked. No measured shift was compared for Nb. No measured shift was compared for V.", "limits": "There is no silicon channel, gate metal or fixed charge, and the layer was put at the interface by hand. The potentials have no explicit long-range electrostatics. PET-MAD's energies favour large dipoles more than r²SCAN's do, so it probably exaggerates differences between layers. The slab's free faces can set its gap. The melt's height is fixed by an assumed volume for each oxide, which the added thickness mostly repeats.", "note": "This is one small glass. Its step scatters from glass to glass by 0.6 to 1.2 V, depending on the layer, so only the mean of many is a prediction. A state's shares are as the DFT code divides it among the atoms, and another division would give other shares.", "zero_of_the_shifts": "The blank only adds HfO₂ to HfO₂, which should shift nothing, yet its vacuum step lies 0.26 ± 0.05 V from that of the stack with no layer, for an unknown cause. So the zero of these shifts is unsure by about that much, and those from the blank were mostly more negative than the measured ones.", "threshold_shift_of_all_cells_V": {"mean": -0.271, "standard_error": 0.072, "cells": 125, "mean_from_the_stack_with_no_layer": -0.012}, "r2SCAN": {"vacuum_step_hafnia_less_silica_eV": -1.194, "slab_gap_eV": 1.857, "highest_filled_state_shares": {"O": 0.93, "Si": 0.0, "Hf": 0.05, "V": 0.01, "Nb": 0.0}, "lowest_empty_state_shares": {"O": 0.24, "Si": 0.0, "Hf": 0.01, "V": 0.74, "Nb": 0.01}, "threshold_shift_V": -0.433, "largest_force_left_eV_per_angstrom": 0.093, "dopants": {"Nb": {"effective_coordination_number": 5.38, "oxygen_bond_angstrom": 1.966, "share_of_its_oxygens_on_Si": 0.18, "share_of_its_oxygens_on_Hf": 0.55}, "V": {"effective_coordination_number": 3.79, "oxygen_bond_angstrom": 1.728, "share_of_its_oxygens_on_Si": 0.24, "share_of_its_oxygens_on_Hf": 0.44}}, "Si_O_Si_bridges": 44, "oxygens_on_one_Si": 8, "O_O_bonds": 0}, "structure_from_the_learned_potentials": {"cell_angstrom": [10.5, 10.5, 30.0], "elements": "O O O Si O Si Si Si O O O O O O Si O Si Si O O O O O O Si O Si O O Si Si Si O Si O O O Si Si O O O O O O O O Si O O O Si O Si O O O O O O Si O Si O Si O Si O Si O Si O O O O O O O Hf O O O O O O Hf Hf Hf O Hf O Hf O O Hf O O O O O O O O O O Hf O O Hf O O O O Hf O Hf Hf O O O O Hf O Hf O O Hf O O O Hf Hf O O Hf Hf Hf Hf O Hf Hf O O Hf O O V O O O O O V Nb O O O O Nb V O V V O O O O O V O O O", "tags": "1010001111111110011110001100010101011111001110111010111000000010011100001121121121221222111112221212112112221122111122222121122111112122222122211111111111111111111111111111", "positions_angstrom": [[5.056, 8.063, 11.409], [4.009, 0.845, 5.764], [0.664, 3.536, 12.085], [4.506, 9.771, 5.879], [3.148, 3.468, 6.231], [2.521, 4.906, 6.828], [3.66, 4.765, 9.688], [8.313, 3.06, 8.88], [3.928, 10.389, 11.743], [7.492, 6.564, 13.296], [8.305, 2.959, 10.486], [7.005, 10.406, 14.809], [0.825, 5.837, 10.913], [6.477, 9.953, 12.313], [3.641, 0.858, 13.014], [4.399, 2.02, 8.124], [7.486, 9.611, 6.07], [5.512, 2.661, 9.112], [2.843, 2.121, 12.453], [5.745, 9.909, 9.756], [7.521, 1.723, 12.762], [7.993, 0.663, 5.929], [10.472, 0.589, 6.314], [8.596, 8.468, 5.656], [5.285, 9.637, 11.288], [6.762, 6.196, 10.793], [9.773, 7.464, 6.212], [3.448, 8.718, 5.168], [9.188, 4.302, 8.341], [2.283, 3.499, 11.923], [3.411, 1.947, 6.827], [7.455, 5.51, 12.071], [0.634, 7.739, 5.322], [0.05, 5.031, 12.105], [2.069, 1.305, 7.485], [2.75, 0.2, 14.183], [2.035, 7.71, 12.209], [6.553, 0.611, 13.43], [8.214, 7.081, 14.634], [6.821, 3.018, 8.248], [2.666, 6.396, 6.12], [0.243, 10.16, 8.709], [10.234, 8.236, 10.55], [2.626, 3.731, 10.354], [6.144, 8.094, 17.645], [9.349, 5.873, 6.139], [5.936, 1.982, 10.569], [1.163, 7.426, 10.872], [1.775, 7.903, 9.426], [8.902, 1.745, 8.207], [5.103, 4.106, 9.65], [9.834, 4.478, 6.853], [3.971, 6.111, 10.499], [7.09, 2.685, 11.539], [9.002, 5.15, 11.842], [1.863, 9.152, 7.008], [10.144, 7.732, 7.789], [6.03, 9.548, 5.298], [9.42, 3.087, 6.048], [0.948, 4.583, 7.002], [9.185, 1.55, 6.607], [3.348, 5.159, 8.185], [5.38, 6.904, 10.352], [7.209, 9.273, 7.633], [2.166, 7.961, 5.894], [7.084, 7.929, 15.486], [0.289, 8.562, 9.024], [6.68, 4.094, 12.251], [1.078, 0.036, 7.369], [4.611, 9.432, 7.477], [5.838, 8.989, 8.431], [5.655, 7.423, 8.82], [9.188, 1.245, 17.321], [3.65, 7.18, 17.67], [1.627, 4.33, 24.78], [1.718, 8.459, 16.142], [9.715, 8.068, 17.306], [4.066, 0.821, 24.83], [9.819, 7.971, 19.422], [8.063, 5.953, 18.692], [1.662, 2.584, 22.823], [5.71, 5.359, 16.89], [1.626, 0.83, 24.776], [6.879, 7.825, 24.781], [5.26, 6.117, 19.265], [5.504, 4.324, 23.307], [0.255, 4.327, 23.304], [8.172, 6.074, 24.404], [0.474, 4.23, 21.062], [9.812, 4.338, 19.331], [2.985, 4.397, 21.296], [1.902, 5.919, 20.705], [5.877, 4.269, 21.194], [4.069, 4.323, 24.831], [5.503, 0.823, 23.308], [9.316, 0.826, 24.832], [0.267, 6.13, 19.292], [1.664, 9.575, 22.822], [6.159, 2.136, 18.955], [9.319, 4.325, 24.83], [2.956, 4.744, 12.75], [0.565, 7.918, 21.134], [9.635, 2.578, 23.014], [5.75, 0.958, 21.18], [1.382, 1.942, 16.229], [8.17, 9.573, 24.406], [9.64, 9.578, 23.017], [4.387, 2.573, 23.017], [7.268, 9.607, 20.765], [0.87, 2.574, 19.117], [6.914, 6.076, 22.821], [9.638, 6.076, 23.011], [5.775, 9.679, 19.443], [7.106, 2.633, 20.749], [5.739, 7.822, 21.086], [9.809, 0.834, 19.558], [8.169, 2.575, 24.407], [4.388, 9.572, 23.014], [6.915, 9.57, 22.823], [6.878, 4.327, 24.777], [1.628, 7.824, 24.774], [4.465, 0.855, 19.4], [1.664, 6.072, 22.818], [2.464, 2.942, 17.688], [2.666, 5.07, 18.871], [4.389, 6.073, 23.014], [0.252, 0.829, 23.307], [8.334, 0.892, 21.012], [0.165, 10.287, 15.783], [8.252, 7.711, 20.712], [1.957, 9.528, 20.664], [2.115, 2.685, 20.835], [9.32, 7.823, 24.827], [0.547, 0.819, 21.167], [0.255, 7.824, 23.302], [5.507, 7.822, 23.307], [2.919, 6.072, 24.403], [2.918, 2.575, 24.405], [4.068, 7.822, 24.831], [6.918, 5.954, 20.648], [2.92, 9.572, 24.405], [6.912, 2.574, 22.824], [6.875, 0.824, 24.777], [2.327, 10.478, 16.038], [3.095, 7.616, 20.522], [3.064, 0.777, 20.884], [2.249, 6.279, 13.308], [8.317, 5.883, 15.742], [3.396, 9.543, 19.071], [10.19, 3.906, 17.245], [9.565, 2.718, 14.861], [0.621, 9.659, 19.17], [0.041, 8.622, 15.927], [7.097, 6.46, 17.113], [9.604, 7.916, 14.53], [8.568, 2.578, 19.165], [0.557, 5.733, 13.519], [3.57, 2.695, 19.344], [4.68, 8.065, 19.344], [6.189, 9.497, 16.144], [8.33, 4.461, 20.742], [7.43, 1.808, 17.663], [10.137, 2.453, 16.304], [6.55, 0.269, 17.255], [3.405, 1.11, 17.406], [3.438, 4.353, 16.678], [8.617, 9.712, 19.226], [5.082, 1.285, 13.635], [3.988, 5.561, 17.843], [7.187, 2.87, 16.539], [4.587, 9.566, 15.894], [2.974, 6.722, 14.621]]}, "structure_after_r2SCAN": {"cell_angstrom": [10.5, 10.5, 30.0], "elements": "O O O Si O Si Si Si O O O O O O Si O Si Si O O O O O O Si O Si O O Si Si Si O Si O O O Si Si O O O O O O O O Si O O O Si O Si O O O O O O Si O Si O Si O Si O Si O Si O O O O O O O Hf O O O O O O Hf Hf Hf O Hf O Hf O O Hf O O O O O O O O O O Hf O O Hf O O O O Hf O Hf Hf O O O O Hf O Hf O O Hf O O O Hf Hf O O Hf Hf Hf Hf O Hf Hf O O Hf O O V O O O O O V Nb O O O O Nb V O V V O O O O O V O O O", "tags": "1010001111111110011110001100010101011111001110111010111000000010011100001121121121221222111112221212112112221122111122222121122111112122222122211111111111111111111111111111", "positions_angstrom": [[4.929, 8.113, 11.382], [4.009, 0.845, 5.764], [0.541, 3.598, 12.152], [4.506, 9.771, 5.879], [3.148, 3.468, 6.231], [2.521, 4.906, 6.828], [3.582, 4.784, 9.706], [8.314, 3.061, 8.902], [3.824, 10.448, 11.74], [7.259, 6.522, 13.408], [8.301, 2.956, 10.515], [6.806, 10.457, 14.87], [0.677, 5.904, 11.011], [6.343, 9.973, 12.351], [3.514, 0.946, 12.991], [4.399, 2.02, 8.124], [7.486, 9.611, 6.07], [5.486, 2.659, 9.141], [2.797, 2.236, 12.382], [5.706, 9.915, 9.756], [7.445, 1.705, 12.799], [7.993, 0.663, 5.929], [10.472, 0.589, 6.314], [8.596, 8.468, 5.656], [5.183, 9.684, 11.281], [6.643, 6.217, 10.868], [9.773, 7.464, 6.212], [3.448, 8.718, 5.168], [9.188, 4.302, 8.341], [2.157, 3.607, 11.936], [3.411, 1.947, 6.827], [7.304, 5.508, 12.147], [0.634, 7.739, 5.322], [-0.095, 5.084, 12.19], [2.069, 1.305, 7.485], [2.542, 0.388, 14.162], [1.881, 7.783, 12.289], [6.421, 0.638, 13.464], [7.908, 7.144, 14.741], [6.804, 3.08, 8.31], [2.666, 6.396, 6.12], [0.243, 10.16, 8.709], [10.135, 8.289, 10.548], [2.446, 3.862, 10.36], [5.77, 8.285, 17.671], [9.349, 5.873, 6.139], [5.942, 1.945, 10.567], [1.041, 7.481, 10.935], [1.709, 7.904, 9.494], [8.902, 1.745, 8.207], [4.983, 4.043, 9.753], [9.834, 4.478, 6.853], [3.901, 6.142, 10.484], [7.068, 2.661, 11.552], [8.862, 5.208, 11.932], [1.863, 9.152, 7.008], [10.144, 7.732, 7.789], [6.03, 9.548, 5.298], [9.42, 3.087, 6.048], [0.948, 4.583, 7.002], [9.185, 1.55, 6.607], [3.348, 5.159, 8.185], [5.3, 6.943, 10.356], [7.209, 9.273, 7.633], [2.166, 7.961, 5.894], [6.731, 8.003, 15.522], [0.246, 8.571, 9.038], [6.593, 4.057, 12.256], [1.078, 0.036, 7.369], [4.611, 9.432, 7.477], [5.838, 8.989, 8.431], [5.655, 7.423, 8.82], [8.824, 1.456, 17.393], [3.255, 7.368, 17.748], [1.173, 4.533, 24.864], [1.41, 8.697, 16.164], [9.389, 8.321, 17.378], [3.612, 1.024, 24.914], [9.361, 8.162, 19.514], [7.664, 6.229, 18.798], [1.208, 2.786, 22.907], [5.307, 5.524, 17.008], [1.172, 1.033, 24.86], [6.425, 8.027, 24.865], [4.822, 6.304, 19.369], [5.05, 4.527, 23.391], [-0.198, 4.53, 23.389], [7.718, 6.276, 24.489], [0.038, 4.418, 21.133], [9.403, 4.531, 19.412], [2.542, 4.598, 21.38], [1.461, 6.12, 20.792], [5.448, 4.467, 21.276], [3.615, 4.526, 24.915], [5.05, 1.025, 23.392], [8.863, 1.029, 24.916], [-0.168, 6.328, 19.379], [1.21, 9.778, 22.906], [5.754, 2.277, 19.023], [8.866, 4.528, 24.914], [2.802, 4.848, 12.802], [0.116, 8.115, 21.217], [9.181, 2.781, 23.099], [5.311, 1.135, 21.252], [1.003, 2.145, 16.211], [7.716, 9.776, 24.49], [9.186, 9.781, 23.101], [3.933, 2.776, 23.101], [6.811, 9.829, 20.842], [0.448, 2.734, 19.214], [6.46, 6.278, 22.905], [9.184, 6.278, 23.095], [5.34, 9.862, 19.468], [6.668, 2.832, 20.821], [5.282, 8.039, 21.155], [9.387, 1.029, 19.649], [7.715, 2.778, 24.491], [3.935, 9.775, 23.098], [6.461, 9.772, 22.908], [6.424, 4.53, 24.861], [1.174, 8.026, 24.858], [4.015, 1.045, 19.467], [1.211, 6.274, 22.902], [2.014, 3.128, 17.752], [2.226, 5.282, 18.956], [3.935, 6.276, 23.098], [-0.201, 1.031, 23.391], [7.9, 1.11, 21.095], [-0.196, 10.466, 15.764], [7.8, 7.928, 20.824], [1.512, 9.727, 20.753], [1.69, 2.877, 20.922], [8.866, 8.026, 24.911], [0.112, 1.018, 21.262], [-0.198, 8.027, 23.386], [5.053, 8.025, 23.391], [2.466, 6.275, 24.487], [2.465, 2.777, 24.49], [3.615, 8.025, 24.915], [6.487, 6.157, 20.744], [2.466, 9.774, 24.489], [6.458, 2.776, 22.908], [6.422, 1.026, 24.861], [1.973, 10.706, 15.997], [2.656, 7.817, 20.598], [2.632, 0.973, 20.962], [2.067, 6.355, 13.399], [7.988, 6.0, 15.905], [2.949, 9.735, 19.154], [9.906, 4.085, 17.333], [9.136, 2.975, 14.954], [0.181, 9.857, 19.271], [-0.286, 8.8, 15.974], [6.695, 6.627, 17.187], [9.294, 7.994, 14.627], [8.143, 2.786, 19.23], [0.393, 5.783, 13.61], [3.137, 2.89, 19.397], [4.233, 8.264, 19.415], [5.882, 9.631, 16.214], [7.893, 4.661, 20.797], [7.048, 1.996, 17.739], [9.764, 2.651, 16.364], [6.254, 0.443, 17.282], [2.958, 1.275, 17.465], [3.042, 4.526, 16.782], [8.178, 9.916, 19.323], [4.957, 1.34, 13.625], [3.575, 5.738, 17.95], [6.788, 3.08, 16.639], [4.299, 9.774, 15.922], [2.747, 6.779, 14.743]]}, "run_times": ["melt and quench of 2 cells with the learned potential PET-MAD, 64 runs (172 atoms): 3,737 to 7,446 s each on 4 vCPUs (AMD EPYC, Intel Xeon).", "r²SCAN relaxation, 128 runs (172 atoms): 113 to 1,363 s each on 16 vCPUs (AMD EPYC, Intel Xeon).", "HSE06 single point, 4 runs (172 atoms): 660 to 1,230 s each on 16 vCPUs (AMD EPYC, Intel Xeon)."]}